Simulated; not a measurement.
{"formula": "GdCoC2", "space_group": "Amm2", "property": "electric field gradients and quadrupole couplings", "method": {"name": "r²SCAN", "program": "dft", "known_error": "In our tests on 74 crystals, none a known magnet or with a U, 83 quadrupole couplings lay typically 10% from the measured ones, but small ones can be far off, and in four salts with nearly degenerate d orbitals Fe's Mössbauer splittings were mostly 1.6 to 3 times too large."}, "notes": ["The gradients are for atoms at rest. Vzz is the tensor's principal value of largest size. A coupling is the size of eQVzz/h, for the isotope's tabulated quadrupole moment Q (Stone, IAEA, INDC(NDS)-0833, 2021).", "Spin–orbit coupling is left out, which can move the gradients at and beside Gd. In our tests it moved some heavy elements' by next to nothing, and Bi's in Bi₂Se₃ by over half.", "The gradient at Gd is less sure than the known error says: in our tests on three metals, Gd's was 0.4 to 1.6 times the measured one.", "The gradients are those of the magnetic state, whose order, uneven filling of the orbitals or slight distortion can give a site a gradient or an asymmetry that the structure's symmetry forbids. Where it makes a site's atoms differ, the largest is given. An NQR line leaves out the hyperfine field of that order, which would split it.", "The remaining notes are on the crystal's structure and ground state.", "The crystal lies 14 meV per atom above another structure of this formula, one built by analogy with a form of SmCoC₂, in space group Cc.", "A real form can lie above another if it is made at high pressure or temperature. DFT can also misrank two forms, as r²SCAN puts rutile above anatase, and hcp Co above bcc.", "r²SCAN puts the magnetic metals Cr, Fe and Co too low in energy beside many of their compounds, so one that has been made can seem unstable, most of all where that element is among its competing phases.", "r²SCAN can choose the wrong magnetic order in a metal."], "caution": "Some of these results are doubtful; see the notes after them.", "values": {"sites": {"Gd": {"Vzz_1e21_V_per_m2": -6.26, "asymmetry": 0.6, "isotope": "155Gd", "quadrupole_coupling_size_MHz": 192, "highest_NQR_line_MHz": 102}, "Co": {"Vzz_1e21_V_per_m2": 9.16, "asymmetry": 0.24, "Vzz_axis": "along a", "isotope": "59Co", "quadrupole_coupling_size_MHz": 93.0, "highest_NQR_line_MHz": 19.8}, "C": {"Vzz_1e21_V_per_m2": -2.86, "asymmetry": 0.96}}}, "structure": {"cell": {"a": 3.645, "b": 4.481, "c": 5.994}, "sites": [["Gd", "2a", 0, 0, 0], ["Co", "2b", 0.5, 0, 0.3851], ["C", "4e", 0.5, 0.1534, 0.6924]], "relaxed_in": "r²SCAN", "starting_structure": "a calculated one from the Materials Project"}, "ground_state": {"method": "r²SCAN", "program": "dft", "energy_above_hull_meV_per_atom": 14, "magnetic_order": "ferromagnetic", "kind_of_order_is_decided_in_this_method": false}, "notes_on_the_results": {"notes": ["By Löwdin's projections, Co's d orbitals hold 7.82 electrons, and dxy + dx²−y² − (dxz + dyz)/2 − dz² is −0.26, with z along the axis of Vzz. These counts move charge from anions to cations, so they compare only between sites with like neighbours, and to about 0.03 electron. A positive imbalance makes Vzz more positive, but uneven p orbitals, which aren't counted, often outweigh it.", "At Gd and C, a coarser mesh of k-points may change the gradient by up to a quarter, or by 0.04 × 10²¹ V/m² where it is small.", "Where the asymmetry is near 1, Vzz's sign and axis say little.", "The remaining notes are on the crystal's structure and ground state.", "The magnetic order is undecided, since the lowest states are too close to rank with confidence."]}, "run_times": {"this_property": ["r²SCAN single point with electric field gradients, 2 runs (4 atoms, spin-polarised): 89 s (7,776 k-points) and 3.3 min (20,000 k-points) on 16 vCPUs (AMD EPYC).", "r²SCAN single point (4 atoms, 4,320 k-points, spin-polarised): 70 s on 16 vCPUs (AMD EPYC).", "Together these used 96 vCPU-minutes."]}}